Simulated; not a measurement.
{"formula": "SrZn3Ti4O12", "space_group": "Im-3", "property": "relaxed structure and formation energy", "method": {"name": "r²SCAN", "program": "dft", "known_error": "On oxides and halides in our tests, it missed measured formation enthalpies by 0.07 eV per atom and volumes by 1% on average. Its competing phases and elements may have used one too. Put on one zero, their energies agreed within 0.13 meV per atom in nine of ten, but about one magnetic run in fifty ended in another state."}, "notes": ["A learned potential took the relaxation's first steps, and DFT finished it. No distortion of lower symmetry was looked for, except any that an order of spins or orbitals brings, so the crystal may be unstable against one.", "The hull is built from a list of measured and predicted phases of these elements, in the same method. Most of those were relaxed by a learned potential and then loosely by DFT, which in a few left the potential's cell as it was.", "In our tests the cohesive energies of 22 transition metals missed by 0.4 eV per atom on average, and a compound carries its elements' errors in proportion.", "The formation energy is relative to fcc Sr (ferromagnetic in r²SCAN, unlike the real metal; the moments lower that metal by about 8 meV per Sr atom), hcp Zn, ω-Ti (lower in r²SCAN than its usual form) and O₂ molecules.", "Our list of phases has no other structure of this formula, so none was compared.", "The gap in r²SCAN is typically 20 to 30% too narrow, by our tests."], "values": {"formation_energy_eV_per_atom": -2.812, "energy_above_hull_meV_per_atom": 50, "cohesive_energy_eV_per_atom": 5.76, "band_gap_eV": 2.35, "gap_is_direct": true, "least_direct_gap_eV": 2.35, "density_g_per_cm3": 5.32, "volume_Å3_per_atom": 10.42, "magnetic_order": "none", "dimensions_of_bonding": 3, "is_polar": false, "nearest_neighbours_Å": {"Ti–O": 1.97, "Zn–O": 2.03, "Sr–O": 2.65}, "neighbours": {"Sr": "12 O at 2.65 Å [SrO₁₂ icosahedron]", "Zn": "8 O (4 at 2.03 and 4 at 2.77 Å) [ZnO₄ square, angles 87 to 93°; 4 more O at 3.26 Å]", "Ti": "6 O at 1.97 Å [TiO₆ octahedron]", "O": "2 Ti at 1.97 Å, 2 Zn at 2.03 and 2.77 Å and 1 Sr at 2.65 Å"}, "shortest_distances_of_other_pairs_Å": {"Sr–Ti": 3.23, "Zn–Ti": 3.23, "Sr–Zn": 3.73, "Zn–Zn": 3.73, "Ti–Ti": 3.73}, "lowest_mixture_of_other_formulas": [{"formula": "Zn2Ti3O8", "space_group": "P4_332", "share_of_atoms": 0.65, "formation_energy_eV_per_atom": -2.822, "structure_is_from": "the Materials Project"}, {"formula": "SrTiO3", "space_group": "I4/mcm", "share_of_atoms": 0.25, "formation_energy_eV_per_atom": -3.454, "structure_is_from": "the Materials Project"}, {"formula": "ZnO", "space_group": "P6_3mc", "share_of_atoms": 0.1, "formation_energy_eV_per_atom": -1.636, "structure_is_from": "the Materials Project"}], "energy_above_that_mixture_meV_per_atom": 50}, "structure": {"cell": {"a": 7.469}, "sites": [["Sr", "2a", 0, 0, 0], ["Zn", "6b", 0, 0.5, 0.5], ["Ti", "8c", 0.25, 0.25, 0.25], ["O", "24g", 0, 0.1861, 0.3023]], "relaxed_in": "r²SCAN", "before_relaxation": {"source": "a calculated one from the Open Quantum Materials Database", "space_group": "Im-3", "cell": {"a": 7.494}, "sites": [["Sr", "2a", 0, 0, 0], ["Zn", "6b", 0, 0.5, 0.5], ["Ti", "8c", 0.25, 0.25, 0.25], ["O", "24g", 0, 0.1857, 0.3022]]}}, "notes_on_the_results": {"notes": ["Through its 12 O, Sr shares faces with 8 Ti, edges with 6 Zn, and corners with 12 Zn. Through its 8 O, Zn shares edges with 2 Sr, 4 Zn and 8 Ti, and corners with 4 Sr. Through its 6 O, Ti shares faces with 2 Sr, edges with 6 Zn, and corners with 6 Ti (Ti–O–Ti 143°).", "No moments survive from a start with parallel spins.", "The band gap is direct, at H."]}, "run_times": {"relaxation_and_ground_state": ["The learned potential PET-MAD, first guess at the structure, which DFT may not use (20 atoms): 13 s on 4 vCPUs (AMD EPYC).", "r²SCAN single point, 2 runs (20 atoms): 11 s (4×4×4 k-mesh, spin-polarised) and 11 s (6×6×6 k-mesh) on 4 vCPUs (AMD EPYC).", "r²SCAN relaxation (20 atoms, 4×4×4 k-mesh, 5 steps): 11 s on 4 vCPUs (AMD EPYC).", "r²SCAN single point with band energies, 2 runs (20 atoms, 4×4×4 k-mesh): 9 s (bands at 23 k-points) and 9 s (bands at 4 k-points) on 4 vCPUs (AMD EPYC).", "Together these used 4.3 vCPU-minutes."]}}